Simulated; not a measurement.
{"series": "Decomposition of M(EtCp)2 in the gas", "what_changes": "the metal M", "about": "These values are gathered from the members' own records, and the series may have further members that aren't given here. A pair of members is compared in the methods that have both. The methods disagree on it if two put it in opposite orders, each by more than any stated margin, and it's otherwise too close to tell if one is within that margin. Signs are counted likewise. A percentage is null where the mean size is within the margin. Agreement between methods doesn't show that they're right.", "quantities": [{"quantity": "log10 of the forward rate per second of the first step of decomposition, or of a ceiling on it, at 300 °C", "methods_and_checks": ["Single points in Gaussian bases in the DFT code, on PBE0-D3(BJ) structures, for the single steps that a search with the learned potential OrbMol-v2 found likeliest. Saddles have transition-state theory's rates, and bonds that break without one a ceiling, from rejoining at every collision. The rates are for 10 Pa of the vapour in 100 Pa of N2, and are forward ones alone, so less is lost where the products rejoin. Surfaces, chains and routes of several steps aren't counted, and can be far faster. Against 5 measured rates of silanes' and aluminium alkyls' eliminations at high pressure, the rates were off by a mean factor of 18.1 in ωB97M-V, 19.8 in PBE0-D3(BJ) and 86.0 in r²SCAN-D4. As free-energy barriers, in ωB97M-V, 8 differences between them of over 0.2 eV (0.68 on average) were 29% off, and 100% had the right sign. So ωB97M-V missed our pass mark (tenfold, with differences under 50% off and 85% right in sign). No transition metal's rate was checked, nor the slowing at low pressure."], "members": [{"member": "Co(EtCp)2", "note": "In ωB97M-V at 300 °C the fastest is Co(EtCp)2 → Co(cyclo[C(CH2)CHCHCHCH])(EtCp) + CH3, which has only a ceiling. It's for single molecules, with no oligomer counted. Its own record has doubts.", "ωB97M-V": -8.6, "PBE0-D3(BJ)": -7.0, "r²SCAN-D4": -2.0, "ωB97M(2)": 1.6}, {"member": "Ni(EtCp)2", "note": "In ωB97M-V at 300 °C the fastest is Ni(EtCp)2 → NiH(EtCp) + cyclo[C(CHCH3)CHCHCHCH], which has only a ceiling. It's for single molecules, with no oligomer counted. Its own record has doubts.", "ωB97M-V": -8.1, "PBE0-D3(BJ)": -7.0, "r²SCAN-D4": -4.0, "ωB97M(2)": -6.0}, {"member": "Ru(EtCp)2", "note": "In ωB97M-V at 300 °C the fastest is Ru(EtCp)2 → Ru(cyclo[C(CH2)CHCHCHCH])(EtCp) + CH3, which has only a ceiling. It's for single molecules, with no oligomer counted. Its own record has doubts.", "ωB97M-V": -11.7, "PBE0-D3(BJ)": -10.4, "r²SCAN-D4": -7.5, "ωB97M(2)": -11.9, "CCSD(T)": -11.2}], "agreement": {"margin": 0.5, "all methods": {"on_each_member's_sign": {"agree": 2, "disagree": 1}, "on_each_pair's_order": {"agree": 2, "disagree": 0, "too_close_to_tell": 1}}, "PBE0-D3(BJ) against ωB97M-V": {"on_each_member's_sign": {"agree": 3, "disagree": 0}, "on_each_pair's_order": {"agree": 2, "disagree": 0, "too_close_to_tell": 1}, "mean_difference": 1.33, "mean_absolute_difference_as_percent_of_the_mean_size": 14.1, "mean_absolute_difference_in_changes_between_members_as_percent_of_their_mean_size": 13.9}, "r²SCAN-D4 against ωB97M-V": {"on_each_member's_sign": {"agree": 3, "disagree": 0}, "on_each_pair's_order": {"agree": 2, "disagree": 0, "too_close_to_tell": 1}, "mean_difference": 4.97, "mean_absolute_difference_as_percent_of_the_mean_size": 52.5, "mean_absolute_difference_in_changes_between_members_as_percent_of_their_mean_size": 69.4}, "ωB97M(2) against ωB97M-V": {"on_each_member's_sign": {"agree": 2, "disagree": 1}, "on_each_pair's_order": {"agree": 2, "disagree": 0, "too_close_to_tell": 1}, "mean_difference": 4.03, "mean_absolute_difference_as_percent_of_the_mean_size": 44.0, "mean_absolute_difference_in_changes_between_members_as_percent_of_their_mean_size": 288.9}}}]}